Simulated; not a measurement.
{"step": "Ti(N(CH3)2)2Cl2* → Ti(N(CH3)2)Cl2* + N(CH3)2*", "covered_by": "CH3*, 10 in the cell, or 7.1 a nm²", "face": "Al₃Ti(110)", "about": "Part of a network of reactions for the thermal atomic layer deposition of Al3Ti on itself. The slab was cut from the crystal at rev-vdW-DF2's lattice (a = 3.833, c = 8.610 Å), and is 8.1 Å thick, with its lowest 57% of atoms held and Al outermost. In rev-vdW-DF2 it had the lowest surface energy of 23 endings of 9 low-index faces that aren't polar, each in its smallest cell, at chemical potentials midway between those of the film's equilibria with its two neighbouring solids. In rev-vdW-DF2's tests of this slab with Cl, CO and an adatom, a finer k-mesh than the energies' moved an energy of adsorption by up to 0.03 eV (1.9%), a wider cell (where the site was the same) by 0.007 eV (0.5%), and more held layers by 0.07 eV (4.5%), where the percentages are of those energies' mean size.", "method": "Plane-wave PAW DFT in our DFT code. rev-vdW-DF2 made the structures and vibrations, from starts that learned potentials proposed, and r²SCAN+rVV10, optB88-vdW and RPBE are single points on those structures. optB88-vdW is close kin to rev-vdW-DF2, so their agreement shows little. RPBE has no dispersion, so it binds large fragments too weakly, to the slab and to each other. A star marks what is adsorbed. Energies are electronic, with no zero-point energy unless they say so. PET-MAD ran with D3 dispersion. The slab is Al66Ti18, with its lowest 48 atoms held, in a cell of 1.40 nm² by 30 Å, with a dipole correction. Its k-mesh is 2×2 shifted for structures and 3×3 shifted for energies, which are extrapolated from a Gaussian smearing of 0.2 eV. Each energy had a search for lower electronic states. rev-vdW-DF2's also tested for a magnet, and the other methods have spin only where it found one. In a bond or a structure the slab's atoms are marked (s) and the layer's (l), and z is from the slab's highest atom under the layer alone. Atoms count as bonded within 1.22 times the sum of their covalent radii plus 0.1 Å, and hollows of different stacking aren't told apart. Wavenumbers are with the slab held still, so by the reduced mass the stretch of a bond to one of its atoms is too low, by up to about half where that atom is much the lighter. The layer is held still too, so the stretch of a heavy atom's bond to one of its light atoms can be several times too low. The layer's copies are spectators, and whatever the equation names is added to them. Every structure has that same count, which stay whole on the slab but are arranged anew, and its energy is taken against the layer alone, as its own search arranged it, which needn't be the lowest way. What is added can squeeze the spectators into the rest of a small cell, which can cost more than on a wide face at this coverage. Only a metal atom that is added, bare or in a complex, may bond to spectators, and not if one of its ligands is their like. Any other bond to one counts as another species, and so as another step. Whether such a layer would form, or last at a process's temperature, isn't tested here. Each reactant and product is at its lowest found, in a cell of its own with the whole layer. But Ti(N(CH3)2)2Cl2* was sought by landing the free molecule, so a lower form may lie behind a barrier. A path may pass through such a form, and the values still count from the given one.", "the_layer_alone_in_rev-vdW-DF2": {"copies_by_their_bonds": {"C to 1 Al": 10}}, "search": "The learned potential PET-MAD began 18 scans and 40 guesses with the bonds half made, tried tops in 80 further arrangements of the spectators, and refined the lowest. DFT tried 3 of its lowest paths, and a lower one may exist. Moves between sites, of the spectators too, are taken to be faster than the step.", "known_errors": ["Against 15 barriers of small molecules on Ru, Rh, Ir and NiAl, derived from measurements (three are those of functionals that match molecular beams, one of them RPBE), the mean absolute error was 0.41 eV (46% of the mean size) in rev-vdW-DF2, 0.50 (55%) in r²SCAN+rVV10, 0.35 (39%) in optB88-vdW and 0.16 (18%) in RPBE. On average rev-vdW-DF2 put the 7 from the gas 0.56 eV (77%) too low, the 5 splittings on the surface 0.29 eV (31%) too low and the 3 recombinations 0.28 eV (22%) too high. In rev-vdW-DF2, 29 differences between them of over 0.2 eV (0.87 on average) were 58% off, and 86% had the right sign. So rev-vdW-DF2 missed our pass mark (0.2 eV and 25%, with differences under 50% off and 85% right in sign). RPBE met it. Trends between faces are barely tested. No measured case had a halogen, a precursor or a large ligand, or was on Mo or a silicide.", "In all 26 whole reactions that were checked against tabulated enthalpies (of metal halides, carbonyls and RuO₄), all four methods put the way from the gaseous precursor to the film too far uphill, by a mean 1.6 to 1.9 eV a molecule (47% to 57% of the mean size). Their spread doesn't show this error, and how it's shared among the steps is unknown.", "That check is of clean faces. Among spectators only two values were checked, water's binding among O on Ru and CO's barrier to burning among O on Rh (with 0.44 of a layer, against the measured 0.5), and the mean absolute error was 0.18 eV (20% of the mean size) in rev-vdW-DF2, 0.33 (37%) in r²SCAN+rVV10, 0.18 (21%) in optB88-vdW and 0.27 (30%) in RPBE. These are too few for a pass.", "A lower arrangement may exist. A fragment that is no step's reactant has seldom had such a start.", "Of 161 random states and tops on covered faces, a search twice as long from another seed found one lower by over 0.1 eV for 29 (18%), by 1.12 eV at most, and only a higher one for 25. It found one for 1 of the 2 that had none.", "In 14 random cases with no spin in the narrower cells, VASP's r²SCAN+rVV10 gave the saddles' heights over their two ends within 0.008 eV of this program's on average (1.0% of their mean size), and 0.04 eV at worst."], "outcome": "On the lowest proposed path DFT couldn't converge this step's saddle, so the barrier is only an estimate, which may be too high or too low. The top is no stationary point: DFT relaxed it with its reacting coordinates held where PET-MAD's path was highest, and with springs on any other bond within the adsorbate that was about to part. Its distances from the slab were held too, as a first relaxation slid away from that point or was otherwise unsound. ", "top_above_the_reactants_eV": {"clean": {"rev-vdW-DF2": 0.66, "r²SCAN+rVV10": 0.7, "optB88-vdW": 0.66, "RPBE": 0.53}}, "top_above_the_free_molecule_eV": {"clean": {"rev-vdW-DF2": -1.52, "r²SCAN+rVV10": -1.6, "optB88-vdW": -1.58, "RPBE": 0.36}}, "in_rev-vdW-DF2": {"apart": {"Ti(N(CH3)2)2Cl2*": "it lies clear of the slab"}, "at_the_top": {"bonds_to_the_slab_Å": {"Ti1–Al(s)": [3.06], "N15–Al(s)": [1.87]}, "own_bonds_Å": {"Ti1–N6": 1.88, "C2–N6": 1.45, "N6–C7": 1.46, "C11–N15": 1.45, "N15–C16": 1.45, "Ti1–Cl20": 2.24, "Ti1–Cl21": 2.26}, "bader_charge_e": "not given, as its basins were doubtful", "work_function_eV": {"the_layer_alone": 4.74, "with_it": 4.25}, "wavenumbers_cm-1": "40 51 59 68 81 81 92 117 126 141 162 186 189 209 223 236 262 315 320 337 355 375 409 417 439 511 581 937 961 1042 1048 1050 1072 1100 1117 1128 1155 1228 1239 1383 1386 1407 1407 1410 1419 1429 1435 1442 1447 1458 1471 2877 2881 2888 2892 2922 2938 2942 2943 2984 2993 3045 3061", "to_the_nearest_spectators_Å": ["H12–H(l) 2.07", "H5–H(l) 2.18", "H17–H(l) 2.18"]}}, "notes": ["Ti(N(CH3)2)2Cl2* is bound differently on the clean face (Ti to 4 Al and 1 Ti; N to 1 Al (×2); Cl to 1 Al (×2)), so the two faces' values are of unlike states.", "The two faces' tops are bound in unlike ways, so their difference includes a change of path.", "In RPBE the reactant lies above the free molecule at this structure, so barriers and rates from that state mean little there."], "doubts": ["Some of these results are doubtful; see the notes after them."], "notes_on_the_results": {"doubts": ["In rev-vdW-DF2 1 of 6 starts of Ti(N(CH3)2)2Cl2* didn't stay as they were. The lowest of those moved an atom of the surface by 2.3 Å, 0.61 eV below the given state, which may be short-lived.", "The layer itself may not last. In rev-vdW-DF2 a structure of it in which one of the slab's atoms left its site lay 0.38 eV lower, and was set aside."]}, "run_times": ["a search for a fragment's layers with the learned potential PET-MAD (172 atoms): 10,396 s on 16 vCPUs (AMD EPYC).", "anneals by molecular dynamics, and relaxations with a learned potential, and not DFT (124 atoms): 43 s on one shared H100.", "relaxations with a learned potential, and not DFT (124 atoms): 2 s on one shared H100.", "rev-vdW-DF2 relaxation of a slab in our DFT code, 5 runs (124 atoms): 133 to 820 s each on 16 vCPUs (AMD EPYC, Intel Xeon).", "rev-vdW-DF2 single point on a slab in our DFT code, with a search for lower electronic states, 4 runs (124 to 145 atoms): 26 to 734 s each on 16 vCPUs (AMD EPYC, Intel Xeon).", "a search for a fragment's poses with the learned potential PET-MAD (105 atoms): 1,803 s on 16 vCPUs (Intel Xeon).", "a search for a step's saddles with the learned potential PET-MAD, 2 runs (105 to 145 atoms): 1,832 to 3,535 s each on 16 vCPUs (Intel Xeon).", "a search for a fragment's poses among spectators with the learned potential PET-MAD (145 atoms): 914 s on 16 vCPUs (AMD EPYC).", "rev-vdW-DF2 search for a saddle and its ends in our DFT code, with the learned potential PET-MAD choosing the steps, 2 runs (145 atoms): 3,452 to 6,546 s each on 16 vCPUs (Intel Xeon).", "r²SCAN+rVV10 single point on a slab in our DFT code, with a search for lower electronic states, 2 runs (124 to 145 atoms): 129 to 296 s each on 16 vCPUs (AMD EPYC, Intel Xeon).", "optB88-vdW single point on a slab in our DFT code, with a search for lower electronic states, 2 runs (124 to 145 atoms): 45 to 104 s each on 16 vCPUs (AMD EPYC, Intel Xeon).", "RPBE single point on a slab in our DFT code, with a search for lower electronic states, 2 runs (124 to 145 atoms): 34 to 35 s each on 16 vCPUs (AMD EPYC).", "rev-vdW-DF2 relaxation of a held top in our DFT code, with the learned potential PET-MAD choosing the steps (145 atoms): 191 s on 16 vCPUs (Intel Xeon).", "rev-vdW-DF2 force constants of an adsorbate by finite differences in our DFT code, 4 runs (145 atoms): 788 to 2,294 s each on 16 vCPUs (Intel Xeon)."]}